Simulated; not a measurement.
{"formula": "KCdAs", "space_group": "P4/nmm", "property": "dielectric response", "method": {"name": "r²SCAN perturbation theory for the field, and r²SCAN+rVV10 finite displacements for the vibrations, at 0 K", "program": "dft", "known_error": "In our tests against measurements, in r²SCAN, electronic permittivities of main-group and closed-shell compounds were typically 4% too high (65 crystals), and static ones under 20 were 4% off (85, mostly measured at room temperature)."}, "notes": ["In our tests on crystals that have gaps under 1.5 eV and no Pb or Bi, the electronic permittivity was up to 40% off.", "The indices and the reflectance, at normal incidence, hold well below the gap and above the vibrations, and the polarisability is by Clausius and Mossotti's relation. A single permittivity is a mean over directions, and the single index and the reflectance follow from the mean electronic permittivity. The principal indices are listed lowest first, and the birefringence is their spread.", "Tensors have x along a and y in the plane of a and b, and a Born tensor is that of the atom at its site's listed position, with a row for each direction of the field.", "The listed frequencies are harmonic, at Γ and transverse, with each degenerate set given once. Stability away from Γ wasn't calculated."], "caution": "Some of these results are doubtful; see the notes after them.", "structure": {"origin_choice": 2, "cell": {"a": 4.538, "c": 7.852}, "sites": [["K", "2c", 0.25, 0.25, 0.3506], ["Cd", "2a", 0.75, 0.25, 0], ["As", "2c", 0.25, 0.25, 0.7919]], "relaxed_in": "r²SCAN+rVV10", "starting_structure": "a calculated one from the Materials Project"}, "values": {"static_permittivity": 15.6, "electronic_permittivity": 8.46, "ionic_permittivity": 7.17, "refractive_index": 2.91, "principal_refractive_indices": [2.443, 3.115, 3.115], "birefringence": 0.672, "reflectance_below_the_gap": 0.238, "electronic_polarisability_Å3_per_formula_unit": 13.8, "static_permittivity_tensor": [[18.7, 0, 0], [0, 18.7, 0], [0, 0, 9.4]], "electronic_permittivity_tensor": [[9.7, 0, 0], [0, 9.7, 0], [0, 0, 5.97]], "born_charges_e": [{"site": "K", "mean": 1.09, "tensor": [[0.96, 0, 0], [0, 0.96, 0], [0, 0, 1.35]]}, {"site": "Cd", "mean": 1.87, "tensor": [[2.47, 0, 0], [0, 2.47, 0], [0, 0, 0.65]]}, {"site": "As", "mean": -2.96, "tensor": [[-3.44, 0, 0], [0, -3.44, 0], [0, 0, -2.0]]}], "infrared_active_frequencies_cm-1": [95, 125, 131, 178], "permittivity_that_each_adds": [0.89, 0.96, 5.13, 0.19], "other_optical_frequencies_cm-1": [71, 92, 106, 134, 154, 162], "highest_polar_longitudinal_frequency_cm-1": 190}, "ground_state": {"method": "r²SCAN+rVV10", "program": "dft", "energy_above_hull_meV_per_atom": 0, "magnetic_order": "none"}, "notes_on_the_results": {"notes": ["The least direct gap is only 0.67 eV in r²SCAN+rVV10, whose gaps are usually too narrow, so the electronic permittivity and the figures that grow with it may be too large. In our tests r²SCAN's ε∞ was 7% above measurement in GaAs, but 29% in Cu₂O, whose band edge has d states.", "Of the 7.17 that the ions add to the mean permittivity, 5.13 comes from the vibration at 131 cm⁻¹ (kinetic energy 60% As and 30% K), 0.96 from that at 125 cm⁻¹ (80% K and 16% As) and 0.89 from that at 95 cm⁻¹ (52% K and 41% Cd). The polar vibrations' mean frequency, weighted by what each adds and taken over inverse squares, is 124 cm⁻¹.", "The lowest optical vibration's kinetic energy is 53% As and 39% Cd, and the highest one's 51% As and 46% Cd.", "The structure's symmetry forbids piezoelectricity.", "The remaining notes are on the crystal's structure and ground state.", "At its size, the gap in r²SCAN+rVV10 is typically 20 to 40% too narrow, by our tests, and can be under half the real one."]}, "run_times": {"this_property": ["r²SCAN+rVV10 finite-difference Γ-point phonons with their ground state (6 atoms, 216 k-points): 33 s on 16 vCPUs (Intel Xeon).", "r²SCAN DFPT permittivity and Born charges with their ground state (6 atoms, 216 k-points, further k-points of its own for the field's response): 2.0 min on 4 vCPUs (Intel Xeon 6975P-C).", "Together these used 17 vCPU-minutes."]}}